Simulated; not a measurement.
{"fragment": "SiCl3F", "formula": "SiCl3F", "face": "Ti₅Si₃(0001)", "about": "Part of a network of reactions for the thermal atomic layer deposition of Ti5Si3 on itself. The slab was cut from the crystal at rev-vdW-DF2's lattice (a = 7.444, c = 5.105 Å), and is 7.7 Å thick, with its lowest 53% of atoms held and Si and Ti outermost. In rev-vdW-DF2 it had the lowest surface energy of 13 endings of 3 low-index faces that aren't polar, each in its smallest cell, at chemical potentials midway between those of the film's equilibria with its two neighbouring solids. It's a magnet in rev-vdW-DF2, with up to 0.3 μB on an atom, and the learned potentials that proposed its structures take no spin. In rev-vdW-DF2's tests of this slab with Cl, CO and an adatom, a finer k-mesh than the energies' moved an energy of adsorption by up to 0.005 eV (0.2%), and more held layers by 0.08 eV (3.8%), where the percentages are of those energies' mean size. The moments lie in the slab's held underside, and the calculated crystal has none. They vary by a few μB a cell with the method and the k-mesh, at little cost in energy. r²SCAN+rVV10 would make the clean slab a stronger magnet, and 10 meV an atom lower than without spin, but that state isn't used.", "method": "Plane-wave PAW DFT. rev-vdW-DF2 made the structures and vibrations, from starts that learned potentials proposed, and r²SCAN+rVV10, optB88-vdW and RPBE are single points on those structures. optB88-vdW is close kin to rev-vdW-DF2, so their agreement shows little, and RPBE has no dispersion, so it binds large fragments too weakly. A star marks what is adsorbed. Each fragment is alone in its cell on a clean face, where a film that grows is crowded and rough. Energies are electronic, with no zero-point energy unless they say so. The slab is Ti54Si36, with its lowest 48 atoms held, in a cell of 1.44 nm² by 25 Å, with a dipole correction. Its k-mesh is 2×2 shifted for structures and 3×3 shifted for energies, which are extrapolated from a Gaussian smearing of 0.2 eV. Each energy had a search for lower electronic states. rev-vdW-DF2's also tested for a magnet, and the other methods have spin only where it found one. Free molecules and solids were relaxed in rev-vdW-DF2 too, in cells and meshes of their own, and each method has one cutoff for them and the slab. Atoms count as bonded within 1.22 times the sum of their covalent radii plus 0.1 Å, and hollows of different stacking aren't told apart. Wavenumbers are with the slab held still, so by the reduced mass the stretch of a bond to one of its atoms is too low, by up to about half where that atom is much the lighter.", "search": "The learned potential PET-MAD relaxed 112 starts, which were made by bringing the free molecule down onto the face, and as that could put its centre on the slab, 72 more that were docked. It then tried 96 changes to the lowest. Another learned potential relaxed 144 more starts. DFT relaxed 2 of the proposed structures.", "known_errors": ["Against 9 binding energies of H, O and small molecules on Ru, Rh and Ir, derived from measurements, the mean absolute error was 0.33 eV (29% of the mean size) in rev-vdW-DF2, 0.49 (43%) in r²SCAN+rVV10, 0.33 (29%) in optB88-vdW and 0.29 (25%) in RPBE. In rev-vdW-DF2, all of them were too strong. RPBE's error is mostly that of NH₃ and two alkanes, which it binds too weakly or not at all. In rev-vdW-DF2, 7 differences between them of over 0.2 eV (0.61 on average) were 25% off, and 100% had the right sign. So rev-vdW-DF2 missed our pass mark (0.2 eV and 25%, with differences under 50% off and 85% right in sign). Trends between faces are barely tested. No measured case had a halogen, a precursor or a large ligand, or was on Mo or a compound.", "A random 75 early fragments were searched again, about three times as hard and from another seed. In rev-vdW-DF2 that found a state over 0.1 eV lower (3% of a mean formation energy) in 6 of them, by at most 0.8 eV. The larger ones among them had had about 50 to 65 starts on PET-MAD, where later ones have 112."], "first_starts_that_became_something_else_on_PET-MAD": {"SiCl2F* + Cl*": 3}, "adsorption_energy_eV": {"reaction": "SiCl3F(g) → SiCl3F*", "rev-vdW-DF2": -2.38, "r²SCAN+rVV10": -2.39, "optB88-vdW": -2.37, "RPBE": -1.02, "range": "1.37 eV, 67% of their mean size (0.02 eV without RPBE)", "signs": "agree"}, "formation_energy_eV": {"reaction": "HF(g) + SiH4(g) + 3 HCl(g) → SiCl3F* + 4 H2(g)", "rev-vdW-DF2": -6.02, "r²SCAN+rVV10": -6.26, "optB88-vdW": -6.13, "RPBE": -4.24, "range": "2.02 eV, 36% of their mean size (0.24 eV without RPBE)", "signs": "agree"}, "desorption": {"about": "Whole, by detailed balance with an ideal gas, assuming that every collision sticks with no barrier, on 15 sites a nm². It may react sooner. The adsorbate's atoms vibrate harmonically on a rigid slab, with imaginary modes and those under 50 cm⁻¹ raised to that, which understates the entropy of what is loosely bound.", "°C": [200, 300, 400], "rev-vdW-DF2_zero_point_change_on_adsorbing_eV": -0.01, "free_energy_of_adsorption_at_10_Pa_eV": {"rev-vdW-DF2": [-1.12, -0.87, -0.62], "r²SCAN+rVV10": [-1.13, -0.88, -0.63], "optB88-vdW": [-1.11, -0.85, -0.61], "RPBE": [0.24, 0.49, 0.74]}, "log10_rate_constant_per_s": {"rev-vdW-DF2": [-8.1, -3.9, -0.9], "r²SCAN+rVV10": [-8.2, -4.0, -1.0], "optB88-vdW": [-8.0, -3.7, -0.8], "RPBE": [6.4, 8.1, 9.3], "range": [14.6, 12.1, 10.3], "range_without_RPBE": [0.2, 0.3, 0.2]}}, "in_rev-vdW-DF2": {"bonded": "Si to 3 Ti; Cl to 1 Ti (×3)", "bonds_to_the_slab_Å": {"Si2–Ti(s)": [2.73, 2.73, 3.01], "Cl3–Ti(s)": [2.55], "Cl4–Ti(s)": [2.4], "Cl5–Ti(s)": [2.39]}, "own_bonds_Å": {"F1–Si2": 1.62, "Si2–Cl3": 2.2, "Si2–Cl4": 2.39, "Si2–Cl5": 2.4}, "bader_charge_e": -1.27, "bader_charges_e": {"F1": -0.84, "Si2": 1.54, "Cl3": -0.71, "Cl4": -0.63, "Cl5": -0.62}, "work_function_eV": {"clean": 4.54, "with_it": 5.01}, "d_band_centre_of_the_bonded_atoms_when_clean_eV": 0.95, "moment_of_the_cell_μB": {"clean": 2.07, "with_it": 1.26}, "largest_move_of_a_slab_atom_Å": 0.2, "wavenumbers_cm-1": "59 72 77 80 100 139 143 171 207 239 276 280 338 379 815", "poses_and_their_eV_above_it_on_the_structures_mesh": [["Si to 3 Ti; Cl to 1 Ti (×3)", 0.0], ["F to 1 Ti; Si to 3 Ti; Cl to 1 Ti (×2)", 0.22]], "structure_Å": "F1 0.00 0.00 3.61; Si2 -0.49 0.27 2.09; Cl3 -2.36 1.35 2.51; Cl4 -1.24 -1.99 2.27; Cl5 1.10 2.06 2.27; Ti(s) -0.71 -1.45 -0.01; Ti(s) -2.33 1.34 -0.04; Ti(s) 0.90 1.34 -0.01"}, "doubts": ["Some of these results are doubtful; see the notes after them."], "notes_on_the_results": {"doubts": ["It has no spin in r²SCAN+rVV10, which would make the slab a stronger magnet. Its energy includes rev-vdW-DF2's change with spin less the clean slab's, of -0.01 eV.", "It had the program's warning on its electronic state: unconfirmed state."]}, "run_times": ["a search for a fragment's poses with the learned potential PET-MAD (95 atoms): 1,201 s on 16 vCPUs (AMD EPYC).", "relaxations with a learned potential, and not DFT (95 atoms): 16 s on one shared H100.", "rev-vdW-DF2 relaxation of a slab, 3 runs (90 to 95 atoms): 360 to 2,219 s each on 16 vCPUs (AMD EPYC, Intel Xeon).", "rev-vdW-DF2 single point on a slab, with a search for lower electronic states, 5 runs (90 to 95 atoms): 38 to 9,352 s each on 16 vCPUs (AMD EPYC, Intel Xeon).", "r²SCAN+rVV10 single point on a slab, with a search for lower electronic states, 2 runs (90 to 95 atoms): 334 to 399 s each on 16 vCPUs (Intel Xeon).", "optB88-vdW single point on a slab, with a search for lower electronic states, 2 runs (90 to 95 atoms): 889 to 1,322 s each on 16 vCPUs (AMD EPYC).", "RPBE single point on a slab, with a search for lower electronic states, 2 runs (90 to 95 atoms): 1,175 to 1,989 s each on 16 vCPUs (AMD EPYC, Intel Xeon).", "rev-vdW-DF2 force constants of an adsorbate by finite differences in the DFT code (95 atoms): 2,007 s on 16 vCPUs (AMD EPYC)."]}